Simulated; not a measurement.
{"formula": "K4Ru2OCl10", "space_group": "I4/mmm", "property": "orbital make-up of the electronic states", "method": {"name": "r²SCAN+rVV10, with Löwdin's projections of the states", "program": "our DFT code", "known_error": "In our tests on 61 crystals, our DFT code and VASP agreed within 0.05 eV on a centre and 1 point on a share nine times in ten, but another choice of orbitals often changes a share by 10 to 60% of itself, and typically moves a centre by 0.1 eV, or by 0.3 for an early metal's d and 0.7 for a metal's p."}, "notes": ["Our DFT code projects the states on free atoms' orbitals, made orthogonal by Löwdin's method, and our own script averages over energy, so counts and shares are approximate.", "A shell's centre is the mean energy of the middle 80% of its filled states, over all its element's atoms, and its marks are the means around their 10% and 90% points. Its count includes its share of the bonds, so a formally empty shell has one too.", "What a shell has below the lowest energy that is counted, as in the 2s bands of N, O and F, is left out, so its count can be short.", "Energies are from the valence-band top, and states are counted down to −12 eV, or −17 for K 3p. A shell may have gaps between its marks, so its centre is a mean and needn't be a level. Weight in a distant band can pull a mark far out, and the centre too.", "The shares of the highest filled and the lowest empty state are means over any states that are degenerate with them. Those within 0.3 eV can differ, since a flatter band nearby can outweigh that state.", "The rest of the states lies in shells that aren't named, such as most elements' outer s, or in no orbital, as between the atoms. Most metals' empty p shells aren't projected on, so their neighbours' counts and shares take in part of that weight."], "caution": "The crystal's structure or ground state is in some doubt; see the notes after the results.", "values": {"filled_shells": {"K 3p": {"electrons_per_atom": 6.0, "centre_eV": -12.18, "lower_mark_eV": -12.3, "upper_mark_eV": -12.0}, "Ru 4d": {"electrons_per_atom": 6.3, "centre_eV": -2.77, "lower_mark_eV": -6.2, "upper_mark_eV": -0.2}, "O 2p": {"electrons_per_atom": 4.5, "centre_eV": -6.2, "lower_mark_eV": -8.1, "upper_mark_eV": -2.8}, "Cl 3p": {"electrons_per_atom": 5.5, "centre_eV": -2.38, "lower_mark_eV": -4.1, "upper_mark_eV": -1.0}}, "shares_within_0.3_eV_of_the_valence_band_top_percent": {"Ru 4d": 61, "Cl 3p": 37, "the rest": 2}, "shares_within_0.3_eV_of_the_conduction_band_bottom_percent": {"Ru 4d": 61, "O 2p": 23, "Cl 3p": 14, "the rest": 2}, "shares_of_the_highest_filled_state_percent": {"Ru 4d": 58, "Cl 3p": 41, "the rest": 1}, "shares_of_the_lowest_empty_state_percent": {"Ru 4d": 61, "O 2p": 24, "Cl 3p": 12, "the rest": 3}}, "structure": {"cell": {"a": 7.055, "c": 16.827}, "sites": [["K", "4c", 0, 0.5, 0], ["K", "4d", 0, 0.5, 0.25], ["Ru", "4e", 0, 0, 0.1059], ["O", "2a", 0, 0, 0], ["Cl", "4e", 0, 0, 0.2436], ["Cl", "16m", 0.2381, 0.2381, 0.114]], "relaxed_in": "r²SCAN+rVV10", "starting_structure": "a calculated one from the Materials Project"}, "ground_state": {"method": "r²SCAN+rVV10", "program": "our DFT code", "energy_above_hull_meV_per_atom": 0, "magnetic_order": "none"}, "notes_on_the_results": {"notes": ["The highest energy at which K 3p holds most of the states is −11.96 eV, and the next band begins 3.85 eV above that.", "The remaining notes are on the crystal's structure and ground state.", "At its size, the gap in r²SCAN+rVV10 is typically 20 to 40% too narrow, by our tests, and can be under half the real one."]}, "run_times": {"this_property": ["Our DFT code, r²SCAN+rVV10 single point with density of states (17 atoms, 5×5×5 k-mesh, 9×9×9 k-mesh for the density of states): 22 s on 16 vCPUs (AMD EPYC)."]}}